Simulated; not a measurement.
{"formula": "MgO", "space_group": "Fm-3m", "property": "the electronic and static permittivities, Born charges and optical vibrations at Γ", "method": {"name": "the dielectric response, starting from the crystal as relaxed in LDA", "program": "our DFT code", "run_in": "LDA", "as_run": ["Our DFT code calculated the response to a field and the vibrations at Γ by perturbation theory in LDA, for the relaxed crystal."], "by_quantity": ["birefringence: LDA, of the electrons alone, at long wavelengths; in size", "refractive index: LDA, of the electrons alone, at long wavelengths"], "in_general": "Perturbation theory gives the electronic permittivity and, except in most magnets, the Born charges. Where it can't take the ground state's functional, another stands in. Harmonic vibrations give the ions' part. Against measurements, r²SCAN's electronic permittivity was typically 5% off (HSE06's 2%), at worst 31% high or 66% low, and the top frequency 3%. Across 120 crystals, r²SCAN's static permittivity was typically 4% off below 20, and 21% above. Our DFT code gives the electrons' response and force constants. A repeat uses VASP. Our own scripts take slopes where runs give only forces or Berry phases, impose symmetry and sum rules, find the modes, and apply Gonze and Lee's formulas."}, "notes": ["Our DFT code calculated the response to a field and the vibrations at Γ by perturbation theory in LDA, for the relaxed crystal."], "structure": {"cell": {"a": 4.16}, "sites": [["Mg", "4a", 0, 0, 0], ["O", "4b", 0.5, 0.5, 0.5]], "relaxed_in": "LDA", "starting_structure": "a measured one from the Crystallography Open Database"}, "values": {"electronic_permittivity": 3.18, "static_permittivity": 9.8, "refractive_index": 1.784, "birefringence": 0, "lowest_optical_vibration_at_Γ_in_cm⁻¹": 408, "highest_vibration_at_Γ_without_the_longitudinal_shift_in_cm⁻¹": 408, "highest_vibration_at_Γ_with_the_longitudinal_shift_in_cm⁻¹": 715}, "notes_on_the_results": {"notes": ["Electronic permittivity ε∞, with the ions held: 3.18. Well below the gap and above the vibrations, the mean gives a refractive index of 1.784.", "Born charges in e, as means over directions: Mg +1.97, O −1.97.", "Static permittivity, with the ions free and the cell held: 9.77. The ions' part comes from the vibration at 408 cm⁻¹, whose kinetic energy is 60% O and 40% Mg.", "Optical vibrations at Γ, without the longitudinal shift, in cm⁻¹: 408* (×3). Those marked * are infrared-active. With the field that a long polar wave brings, the highest frequency in any direction is 715 cm⁻¹."]}, "run_times": {"this_calculation": ["Our DFT code, LDA DFPT Γ-point phonons, permittivity and Born charges with their ground state (2 atoms, 8×8×8 k-mesh, 8×8×8 k-mesh for the field's response in a reduced basis): 5 s on 4 vCPUs (Intel Xeon)."]}}